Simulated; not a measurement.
{"formula": "BaCo3O6", "space_group": "C2/m", "property": "relaxed structure and formation energy", "method": {"name": "r²SCAN+U (U = 2.3 eV on Co)", "program": "dft", "known_error": "On oxides and halides with a U in our tests, it missed measured formation enthalpies by 0.03 eV per atom and volumes by 1% on average. Its competing phases and elements may have used any of our builds. Put on one zero, their energies agreed within 0.13 meV per atom in nine of ten, but about one magnetic run in fifty ended in another state."}, "notes": ["A learned potential took the relaxation's first steps, and DFT finished it. No distortion of lower symmetry was looked for, except any that an order of spins or orbitals brings, so the crystal may be unstable against one.", "The hull is built from a list of measured and predicted phases of these elements, in the same method. Most of those were relaxed by a learned potential and then loosely by DFT, which in a few left the potential's cell as it was.", "The energies of the metals with a U, and of O₂, F₂ and Cl₂, each have a shift that is fitted to measured formation enthalpies.", "A label such as Co1 counts that element's sites, in the structure's order.", "The formation energy is relative to bcc Ba, Co's fitted energy and O₂'s fitted energy.", "Our list of phases has no other structure of this formula, so none was compared.", "Its gap is called direct or indirect in the zone of the magnetic cell, which is twice as large as the crystal's primitive cell and folds its bands.", "In our tests on oxides, the gap in r²SCAN with a U missed measured ones by 0.5 eV on average, and was about as often too wide as too narrow.", "r²SCAN+U can choose the wrong magnetic order, or give one to a crystal that really has none."], "caution": "Some of these results are doubtful; see the notes after them.", "structure": {"cell": {"a": 4.897, "b": 8.451, "c": 6.326, "beta": 103.55}, "sites": [["Ba", "2a", 0, 0, 0], ["Co", "2d", 0, 0.5, 0.5], ["Co", "4h", 0, 0.1674, 0.5], ["O", "4i", 0.2199, 0, 0.6576], ["O", "8j", 0.2128, 0.3347, 0.6595]], "relaxed_in": "r²SCAN+U (U = 2.3 eV on Co)", "before_relaxation": {"source": "a guess, made by putting other elements into another crystal's structure, and relaxing or resizing it with learned potentials", "space_group": "C2/m", "cell": {"a": 4.858, "b": 8.414, "c": 6.375, "beta": 104.57}, "sites": [["Ba", "2a", 0, 0, 0], ["Co", "2d", 0, 0.5, 0.5], ["Co", "4h", 0, 0.1671, 0.5], ["O", "4i", 0.2197, 0, 0.6577], ["O", "8j", 0.2183, 0.3328, 0.6583]]}}, "values": {"formation_energy_eV_per_atom": -1.607, "energy_above_hull_meV_per_atom": 0, "band_gap_eV": 1.63, "gap_is_direct": false, "least_direct_gap_eV": 1.69, "density_g_per_cm3": 5.35, "volume_Å3_per_atom": 12.72, "magnetic_order": "antiferromagnetic", "kind_of_order_is_decided_in_this_method": true, "net_moment_μB_per_formula_unit": 0.0, "dimensions_of_bonding": 3, "is_polar": false, "nearest_neighbours_Å": {"Co–O": 1.87, "Ba–O": 2.64}, "neighbours": {"Ba": "6 O (2 at 2.64 and 4 at 2.67 Å)", "Co1": "6 O (2 at 1.87 and 4 at 1.89 Å) [CoO₆ octahedron, angles 84 to 96°]", "Co2": "6 O (2 at 1.90 and 4 at 1.91 Å) [CoO₆ octahedron, angles 83 to 96°]", "O1": "3 Co (1 at 1.87 and 2 at 1.91 Å) and 1 Ba at 2.64 Å", "O2": "3 Co (1 at 1.89, 1 at 1.90 and 1 at 1.91 Å) and 1 Ba at 2.67 Å"}, "shortest_distances_of_other_pairs_Å": {"Co–Co": 2.81, "Ba–Co": 3.47}, "lowest_mixture_of_other_formulas": [{"formula": "BaCoO3", "space_group": "P6_3/mmc", "share_of_atoms": 0.5, "formation_energy_eV_per_atom": -1.956, "structure_is_from": "the Materials Project"}, {"formula": "Co3O4", "space_group": "Fd-3m", "share_of_atoms": 0.467, "formation_energy_eV_per_atom": -1.309, "structure_is_from": "the Materials Project"}, {"formula": "O2", "share_of_atoms": 0.033}], "energy_above_that_mixture_meV_per_atom": -18}, "notes_on_the_results": {"notes": ["Through its 6 O, Ba shares edges with 6 Co, and corners with 6 Co. Through its 6 O, each Co shares edges with 2 Ba and 6 Co, and corners with 2 Ba.", "The relaxed crystal is itself among the listed phases, one built by analogy with a form of NaCo₃O₆.", "Occupations of the d shells' natural orbitals, out of 1 for each spin, with U = 2.3 eV on Co: Co1, majority 1.00 × 3, 0.56, 0.55 and minority 0.99 × 2, 0.41 × 2, 0.17; Co2, 0.99 × 2, 0.98, 0.34 × 2 in both spins.", "The electrons with a U may settle in several states, and this is the lowest that a search found in this cell."]}, "run_times": {"relaxation_and_ground_state": ["The learned potential PET-OMat, first guess at the structure, which DFT may not use (10 atoms): 7 s on 4 vCPUs (Intel Xeon).", "r²SCAN+U single point, 27 runs: from 7 s (10 atoms, 48 k-points, light settings) to 78 s (10 atoms, 144 k-points, spin-polarised, light settings) on 4 vCPUs (AMD EPYC), summing to 11 min.", "r²SCAN+U single point, 4 runs (spin-polarised): from 12 s (10 atoms, 288 k-points) to 31 s (20 atoms, 72 k-points, light settings) on 16 vCPUs (AMD EPYC), summing to 94 s.", "r²SCAN+U search for the lowest filling of the orbitals, 3 runs (spin-polarised, light settings): from 20 s (20 atoms, 12 k-points) to 4.8 min (10 atoms, 18 k-points) on 4 vCPUs (AMD EPYC), summing to 7.0 min.", "r²SCAN+U relaxation (10 atoms, 81 k-points, spin-polarised, 6 steps): 11 s on 16 vCPUs (AMD EPYC).", "r²SCAN+U single point (10 atoms, 63 k-points, spin-polarised): 3.8 min on 4 vCPUs (AMD EPYC).", "r²SCAN+U single point with band energies, 3 runs (20 atoms, 144 k-points, spin-polarised): from 21 s (bands at 42 k-points) to 34 s (bands at 109 k-points) on 16 vCPUs (AMD EPYC), summing to 76 s.", "Together these used 2.3 vCPU-hours."]}}